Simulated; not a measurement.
{"formula": "Er2HfS5", "space_group": "Pnma", "property": "point defect", "of": {"defect": "Co on Hf's site"}, "method": {"name": "r²SCAN supercell at one k-point, searched from several starting structures in PBEsol, corrected for its size, and set against HSE06's band edges", "program": "VASP 6.6.1, with our DFT code for the band edges and the permittivity, and pydefect 0.10.1 for the correction", "known_error": "Twenty-nine levels of Ti to Cu, nearly all in tetrahedral semiconductors, were 0.2 eV from measured ones on average, but both in gaps of over 3.5 eV were 0.8 too high; formation energies were 0.5 eV off for Schottky and Frenkel pairs, nearly all in halides, and a like calculation of neutral oxygen vacancies was 0.8 eV off."}, "notes": ["Charges from +1 to −3 were calculated, in a supercell of 64 atoms whose images lie 10.5 Å apart. There, at one mean-value k-point, away from Γ, VASP relaxed 25 defect structures with PBEsol, and then, with r²SCAN, the best at each charge that the defect held. A relaxation stops, often at its first step in the second functional, once it is predicted to gain under 4 meV more in the first or 8 meV in the second, and that gain is counted. One that runs out of steps may have up to 50 meV left. The size correction (after Kumagai and Oba) uses a static permittivity of 16.8 to 19.1 by axis.", "Where Co has a partly filled d or f shell, its levels are less sure, since r²SCAN misplaces such a shell.", "The remaining notes are on the crystal's structure and ground state.", "Er is calculated as trivalent, with its 4f electrons held in the core, so their moment and levels are left out. Its PAW file is pslibrary's, regenerated with an added f projector that was set by agreement with VASP.", "The gap in r²SCAN is typically 20 to 30% too narrow, by our tests.", "The ground state's values with spin–orbit coupling are our DFT code's without it, plus the changes that VASP finds in r²SCAN, since our DFT code can't add it with our PAW files that hold 4f electrons in the core."], "caution": "Some of these results are doubtful; see the notes after them.", "values": {"host_band_gap_eV": 2.08, "stable_charges": [0, -1, -2], "transition_levels": [{"charges": "0/-1", "above_valence_band_eV": 0.83, "below_conduction_band_eV": 1.25}, {"charges": "-1/-2", "above_valence_band_eV": 1.52, "below_conduction_band_eV": 0.55}], "formation_energy_with_fermi_level_at_valence_band_top_eV": {"+1": 1.83, "0": 1.71, "-1": 2.53, "-2": 4.06}, "formation_energy_with_fermi_level_in_mid_gap_eV": 1.5, "growth_for_these_energies": {"favours_the_defect": "most", "chemical_potentials_from_elements_at_0_K_eV": {"Co": -1.38, "Hf": -5.41}, "in_equilibrium_with": ["the phases into which the crystal would decompose, in its place", "solid HfS₂ from the Materials Project", "solid CoS₂ from the Materials Project"]}, "unpaired_electrons": {"0": 1, "-1": 0, "-2": 3}, "capture_of_a_carrier": {"charge_before": 0, "captures": "electron", "zero_phonon_line_eV": 1.25, "relaxation_energy_eV": 0.36, "mean_phonon_energy_meV": 24, "huang_rhys_factor": 14.6, "classical_barrier_to_nonradiative_capture_eV": 0.55, "emission_peak_if_radiative_eV": 0.89, "emission_width_at_300_K_eV": 0.33}}, "structure": {"cell": {"a": 11.498, "b": 7.657, "c": 7.207}, "sites": [["Er", "8d", 0.1793, 0.003, 0.0191], ["Hf", "4c", 0.4951, 0.25, 0.0757], ["S", "4c", 0.2078, 0.25, 0.3081], ["S", "4c", 0.3193, 0.25, 0.8299], ["S", "4c", 0.497, 0.25, 0.4485], ["S", "8d", 0.0956, 0.036, 0.6598]], "relaxed_in": "r²SCAN", "starting_structure": "a calculated one from the Materials Project"}, "ground_state": {"method": "r²SCAN", "program": "our DFT code", "energy_above_hull_meV_per_atom": 25, "magnetic_order_without_4f_moments": "none"}, "notes_on_the_results": {"notes": ["Aligned by the mean electrostatic potential, HSE06's valence-band top lies 0.35 eV below r²SCAN's, and its conduction-band bottom 0.12 eV above r²SCAN's, whose gap is 1.60 eV with the supercell's settings. These values leave out spin–orbit coupling, which narrows the ground state's gap by 0.05 eV. The 4f electrons of Er are held in the core, so any band edge, level or trapping that they would bring is left out. Unless it is said below, a deep level stays put while those edges move, so its depth changes by that edge's shift.", "No positive state was found to be stable in the gap (though the crossing (+1/0) lies only 0.13 eV inside the valence band).", "At a charge of −1, it has 6 S at 2.27 to 2.43 Å, where Hf had 7 S at 2.50 to 2.69 Å (of which 1 S is now 3.58 Å away), and lies 0.5 Å off the site. At a charge of −2, with three unpaired electrons and 88% of the atoms' spin on one Co, it has 6 S at 2.40 to 2.66 Å, where Hf had 7 S at 2.50 to 2.69 Å (of which 1 S is now 3.52 Å away), and lies 0.5 Å off the site. At a charge of 0, with one unpaired electron and 52% of the atoms' spin on one S, it has 6 S at 2.27 to 2.40 Å, where Hf had 7 S at 2.50 to 2.69 Å (of which 1 S is now 3.59 Å away), and lies 0.5 Å off the site.", "These energies put the crystal 25 meV per atom above its competing phases of other formulas, which is within the functional's error, so it is taken as level with them, which narrows the chemical potentials' range or fixes them.", "At a charge of 0 the defect can capture an electron from the conduction-band bottom, which frees 1.25 eV. The atoms then move, by 2.5 amu^½ Å in mass-weighted distance, and give 0.36 eV to phonons, so the emission peaks at 0.89 eV. Of that relaxation, 0.11 eV is the correction for the cell's size, mostly for the ions' polarisation beyond it. The motion and its forces are only those within the cell. By the forces that set off that motion, the phonons' mean energy is 24 meV, and so the Huang–Rhys factor is 15. That makes the band 0.22 eV wide at half its height in the cold, and 0.33 eV at 300 K. The two states' parabolas cross 0.55 eV up, which is the classical barrier to capture without light. Any error in HSE06's gap passes into these energies. Stiff modes rule the phonons' mean energy, so the Huang–Rhys factor is a lower bound. This isn't the light of a transition within Co's own d or f shells, which wasn't calculated. In our tests in GaN, this method's emission peaks were 0.15 to 0.9 eV too low.", "With the Fermi level at the valence-band top, the formation energy is 7.22 eV at a charge of −3. By these runs that charge is never stable, and in a larger cell the defect may not keep it.", "With the Fermi level less than 0.05 eV below the conduction-band bottom its energy is below zero, so it would form until it had pushed the Fermi level back.", "At a charge of +1, where it isn't stable, the last carriers may be the band's own, which only so small a cell holds near the defect. Only the nearest neighbours are listed, so longer bonds may be left out."]}, "run_times": {"this_property": ["Our DFT code, r²SCAN single point (32 atoms, 18 k-points): 33 s on 4 vCPUs (Intel Xeon).", "Our DFT code, HSE06 single point (32 atoms, 18 k-points): 3.0 min on 32 vCPUs (Intel Xeon).", "Our DFT code, r²SCAN single point with band energies (32 atoms, 32 k-points, bands at 4 k-points): 16 s on 16 vCPUs (AMD EPYC).", "Our DFT code, r²SCAN DFPT Γ-point phonons, permittivity and Born charges with their ground state (32 atoms, 24 k-points, 144-point k-mesh for the field's response in a reduced basis): 31 min on 16 vCPUs (AMD EPYC).", "pydefect, finite-size charge corrections, 39 runs: 2 to 4 s each on 4 vCPUs (AMD EPYC), summing to 1.8 min.", "Its runs, timed or not, include those on the perfect crystal, and any on an element, but not those behind its hull of competing phases."]}}